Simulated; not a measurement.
{"series": "ZnO with n Cd on cation sites, in a cell of 48 formula units, stress-free", "what_changes": "the number n", "about": "These values are gathered from the members' own records, and the series may have further members that aren't given here. A pair of members is compared in the methods that have both. The methods disagree on it if two put it in opposite orders, each by more than any stated margin, and it's otherwise too close to tell if one is within that margin. Signs are counted likewise. A percentage is null where the mean size is within the margin. Agreement between methods doesn't show that they're right.", "quantities": [{"quantity": "the rock salt phase's energy over the wurtzite phase's, in meV per formula unit", "methods_and_checks": ["DFT, from structures that the learned potential PET-MAD proposed. Each semilocal functional has its own relaxations, and any other method is a single point on those of r²SCAN+rVV10. Rock salt's cations are always quasi-random. The nearest checks against measurements follow, for r²SCAN+rVV10. The dopant's share past which rock salt is lower than wurtzite, against where it first appears in films: 33% off on 4 values (mark 25%). This missed our marks. It's 49% against 35 to 40% in AlScN, 37% against 58% in ZnMgO, and 19% against 30% in AlCrN."], "members": [{"member": "n = 0 (Zn48O48)", "r²SCAN+rVV10": 151.7, "r²SCAN": 205.9, "PBEsol": 224.2, "LDA": 216.7, "HSE06": 263.4, "RPA@r²SCAN": 161.8}, {"member": "n = 2 (Zn46Cd2O48)", "r²SCAN+rVV10": 148.7, "r²SCAN": 203.1, "PBEsol": 220.8, "LDA": 213.3, "HSE06": 261.9}, {"member": "n = 4 (Zn44Cd4O48)", "r²SCAN+rVV10": 141.4, "r²SCAN": 196.0, "PBEsol": 213.6, "LDA": 205.6, "HSE06": 256.6}, {"member": "n = 8 (Zn40Cd8O48)", "r²SCAN+rVV10": 129.7, "r²SCAN": 184.8, "PBEsol": 202.0, "LDA": 193.4, "HSE06": 248.3}, {"member": "n = 12 (Zn36Cd12O48)", "r²SCAN+rVV10": 111.3, "r²SCAN": 166.9, "PBEsol": 184.3, "LDA": 174.5, "HSE06": 234.0}, {"member": "n = 16 (Zn32Cd16O48)", "r²SCAN+rVV10": 85.9, "r²SCAN": 141.7, "PBEsol": 160.0, "LDA": 148.8, "HSE06": 212.5}, {"member": "n = 20 (Zn28Cd20O48)", "r²SCAN+rVV10": 59.0, "r²SCAN": 115.2, "PBEsol": 134.8, "LDA": 122.1, "HSE06": 190.0}, {"member": "n = 24 (Zn24Cd24O48)", "note": "Its own record lists a doubt. In the rock salt phase the DFT code warned of no_initial_moments.", "r²SCAN+rVV10": 28.4, "r²SCAN": 85.3, "PBEsol": 106.1, "LDA": 91.4, "HSE06": 164.3}], "agreement": {"margin": 2.0, "all methods": {"on_each_member's_sign": {"agree": 8, "disagree": 0}, "on_each_pair's_order": {"agree": 27, "disagree": 0, "too_close_to_tell": 1}}, "r²SCAN against r²SCAN+rVV10": {"on_each_member's_sign": {"agree": 8, "disagree": 0}, "on_each_pair's_order": {"agree": 28, "disagree": 0}, "mean_difference": 55.4, "mean_absolute_difference_as_percent_of_the_mean_size": 51.7, "mean_absolute_difference_in_changes_between_members_as_percent_of_their_mean_size": 2.1}, "PBEsol against r²SCAN+rVV10": {"on_each_member's_sign": {"agree": 8, "disagree": 0}, "on_each_pair's_order": {"agree": 28, "disagree": 0}, "mean_difference": 73.7, "mean_absolute_difference_as_percent_of_the_mean_size": 68.9, "mean_absolute_difference_in_changes_between_members_as_percent_of_their_mean_size": 4.2}, "LDA against r²SCAN+rVV10": {"on_each_member's_sign": {"agree": 8, "disagree": 0}, "on_each_pair's_order": {"agree": 28, "disagree": 0}, "mean_difference": 63.7, "mean_absolute_difference_as_percent_of_the_mean_size": 59.5, "mean_absolute_difference_in_changes_between_members_as_percent_of_their_mean_size": 1.8}, "HSE06 against r²SCAN+rVV10": {"on_each_member's_sign": {"agree": 8, "disagree": 0}, "on_each_pair's_order": {"agree": 27, "disagree": 0, "too_close_to_tell": 1}, "mean_difference": 122.0, "mean_absolute_difference_as_percent_of_the_mean_size": 113.9, "mean_absolute_difference_in_changes_between_members_as_percent_of_their_mean_size": 19.8}}}, {"quantity": "the wurtzite phase's gap, in eV", "methods_and_checks": ["DFT, from structures that the learned potential PET-MAD proposed. Each semilocal functional has its own relaxations, and any other method is a single point on those of r²SCAN+rVV10. The gap counts a defect's level. The nearest checks against measurements follow. The HSE06 gap, against AlScN, AlBN, AlYN and ZnMgO films: 12% off on 13 values (mark 10%); the changes are 39% off; 7 of 8 go the right way. This missed our marks."], "members": [{"member": "n = 0 (Zn48O48)", "r²SCAN+rVV10": 1.21, "r²SCAN": 1.26, "PBEsol": 0.72, "LDA": 0.81, "HSE06": 2.57, "G₀W₀@r²SCAN": 3.09}, {"member": "n = 2 (Zn46Cd2O48)", "r²SCAN+rVV10": 1.12, "r²SCAN": 1.17, "PBEsol": 0.64, "LDA": 0.72, "HSE06": 2.46}, {"member": "n = 4 (Zn44Cd4O48)", "r²SCAN+rVV10": 1.04, "r²SCAN": 1.09, "PBEsol": 0.56, "LDA": 0.64, "HSE06": 2.35}, {"member": "n = 8 (Zn40Cd8O48)", "r²SCAN+rVV10": 0.89, "r²SCAN": 0.94, "PBEsol": 0.43, "LDA": 0.49, "HSE06": 2.17}, {"member": "n = 12 (Zn36Cd12O48)", "r²SCAN+rVV10": 0.76, "r²SCAN": 0.81, "PBEsol": 0.31, "LDA": 0.36, "HSE06": 2.0}, {"member": "n = 16 (Zn32Cd16O48)", "r²SCAN+rVV10": 0.64, "r²SCAN": 0.69, "PBEsol": 0.21, "LDA": 0.24, "HSE06": 1.85}, {"member": "n = 20 (Zn28Cd20O48)", "r²SCAN+rVV10": 0.54, "r²SCAN": 0.59, "PBEsol": 0.11, "LDA": 0.13, "HSE06": 1.71}, {"member": "n = 24 (Zn24Cd24O48)", "r²SCAN+rVV10": 0.45, "r²SCAN": 0.5, "PBEsol": 0.04, "LDA": 0.05, "HSE06": 1.6}], "agreement": {"margin": 0.03, "all methods": {"on_each_member's_sign": {"agree": 8, "disagree": 0}, "on_each_pair's_order": {"agree": 28, "disagree": 0}}, "r²SCAN against r²SCAN+rVV10": {"on_each_member's_sign": {"agree": 8, "disagree": 0}, "on_each_pair's_order": {"agree": 28, "disagree": 0}, "mean_difference": 0.05, "mean_absolute_difference_as_percent_of_the_mean_size": 6.0, "mean_absolute_difference_in_changes_between_members_as_percent_of_their_mean_size": 0.0}, "PBEsol against r²SCAN+rVV10": {"on_each_member's_sign": {"agree": 8, "disagree": 0}, "on_each_pair's_order": {"agree": 28, "disagree": 0}, "mean_difference": -0.454, "mean_absolute_difference_as_percent_of_the_mean_size": 54.6, "mean_absolute_difference_in_changes_between_members_as_percent_of_their_mean_size": 10.2}, "LDA against r²SCAN+rVV10": {"on_each_member's_sign": {"agree": 8, "disagree": 0}, "on_each_pair's_order": {"agree": 28, "disagree": 0}, "mean_difference": -0.401, "mean_absolute_difference_as_percent_of_the_mean_size": 48.3, "mean_absolute_difference_in_changes_between_members_as_percent_of_their_mean_size": 0.7}, "HSE06 against r²SCAN+rVV10": {"on_each_member's_sign": {"agree": 8, "disagree": 0}, "on_each_pair's_order": {"agree": 28, "disagree": 0}, "mean_difference": 1.26, "mean_absolute_difference_as_percent_of_the_mean_size": 151.3, "mean_absolute_difference_in_changes_between_members_as_percent_of_their_mean_size": 27.9}}}, {"quantity": "the barrier to uniform reversal by the layered hexagonal structure, in meV per formula unit", "methods_and_checks": ["DFT, from structures that the learned potential PET-MAD proposed. Each semilocal functional has its own relaxations, and any other method is a single point on those of r²SCAN+rVV10. A barrier is its top over the starting state, so it leaves out the larger climb from any lower structure on the way. Barriers have no measured values. The nearest checks against measurements follow, for r²SCAN+rVV10. The steepest slope of a uniform reversal's energy against its polarisation, in stress-free cells, against alloy films' coercive fields: 4.0 times as large on 9 values (mark 50%). This missed our marks. In clamped AlScN it's 6 times. Films switch by nuclei and moving walls. That slope's relative changes, against those of coercive fields: the changes are 39% off; 12 of 14 go the right way. This met our marks."], "members": [{"member": "n = 0 (Zn48O48)", "r²SCAN+rVV10": 107.6, "r²SCAN": 118.8, "PBEsol": 121.7, "LDA": 124.4, "HSE06": 131.2, "RPA@r²SCAN": 106.7}, {"member": "n = 2 (Zn46Cd2O48)", "r²SCAN+rVV10": 106.9, "r²SCAN": 118.1, "PBEsol": 120.7, "LDA": 123.3, "HSE06": 131.0}, {"member": "n = 4 (Zn44Cd4O48)", "r²SCAN+rVV10": 103.7, "r²SCAN": 114.9, "PBEsol": 117.4, "LDA": 119.8, "HSE06": 128.4}, {"member": "n = 8 (Zn40Cd8O48)", "r²SCAN+rVV10": 102.0, "r²SCAN": 113.1, "PBEsol": 115.3, "LDA": 117.6, "HSE06": 127.4}, {"member": "n = 12 (Zn36Cd12O48)", "r²SCAN+rVV10": 93.7, "r²SCAN": 105.1, "PBEsol": 107.3, "LDA": 108.9, "HSE06": 120.7}, {"member": "n = 16 (Zn32Cd16O48)", "r²SCAN+rVV10": 85.3, "r²SCAN": 96.8, "PBEsol": 99.6, "LDA": 100.5, "HSE06": 113.9}, {"member": "n = 20 (Zn28Cd20O48)", "r²SCAN+rVV10": 73.1, "r²SCAN": 85.0, "PBEsol": 88.6, "LDA": 88.7, "HSE06": 103.8}, {"member": "n = 24 (Zn24Cd24O48)", "r²SCAN+rVV10": 56.1, "r²SCAN": 68.1, "PBEsol": 72.9, "LDA": 71.5, "HSE06": 86.8}], "agreement": {"margin": 2.0, "all methods": {"on_each_member's_sign": {"agree": 8, "disagree": 0}, "on_each_pair's_order": {"agree": 26, "disagree": 0, "too_close_to_tell": 2}}, "r²SCAN against r²SCAN+rVV10": {"on_each_member's_sign": {"agree": 8, "disagree": 0}, "on_each_pair's_order": {"agree": 26, "disagree": 0, "too_close_to_tell": 2}, "mean_difference": 11.4, "mean_absolute_difference_as_percent_of_the_mean_size": 12.6, "mean_absolute_difference_in_changes_between_members_as_percent_of_their_mean_size": 1.8}, "PBEsol against r²SCAN+rVV10": {"on_each_member's_sign": {"agree": 8, "disagree": 0}, "on_each_pair's_order": {"agree": 26, "disagree": 0, "too_close_to_tell": 2}, "mean_difference": 14.4, "mean_absolute_difference_as_percent_of_the_mean_size": 15.8, "mean_absolute_difference_in_changes_between_members_as_percent_of_their_mean_size": 6.1}, "LDA against r²SCAN+rVV10": {"on_each_member's_sign": {"agree": 8, "disagree": 0}, "on_each_pair's_order": {"agree": 26, "disagree": 0, "too_close_to_tell": 2}, "mean_difference": 15.8, "mean_absolute_difference_as_percent_of_the_mean_size": 17.3, "mean_absolute_difference_in_changes_between_members_as_percent_of_their_mean_size": 3.3}, "HSE06 against r²SCAN+rVV10": {"on_each_member's_sign": {"agree": 8, "disagree": 0}, "on_each_pair's_order": {"agree": 26, "disagree": 0, "too_close_to_tell": 2}, "mean_difference": 26.9, "mean_absolute_difference_as_percent_of_the_mean_size": 29.5, "mean_absolute_difference_in_changes_between_members_as_percent_of_their_mean_size": 16.2}}}, {"quantity": "the barrier on the lowest free path found, in meV per formula unit", "methods_and_checks": ["DFT, from structures that the learned potential PET-MAD proposed. Each semilocal functional has its own relaxations, and any other method is a single point on those of r²SCAN+rVV10. A barrier is its top over the starting state, so it leaves out the larger climb from any lower structure on the way. On a free path the rows of atoms needn't reverse in step, so its barrier depends on the cell's size. The main method is r²SCAN+rVV10. The other methods have only the saddle that is highest in the main one. Barriers have no measured values. The nearest checks against measurements follow, for r²SCAN+rVV10. The steepest slope of a uniform reversal's energy against its polarisation, in stress-free cells, against alloy films' coercive fields: 4.0 times as large on 9 values (mark 50%). This missed our marks. In clamped AlScN it's 6 times. Films switch by nuclei and moving walls. That slope's relative changes, against those of coercive fields: the changes are 39% off; 12 of 14 go the right way. This met our marks."], "members": [{"member": "n = 0 (Zn48O48)", "r²SCAN+rVV10": 66.9, "r²SCAN": 61.9, "PBEsol": 59.8, "LDA": 67.2, "HSE06": 55.7}, {"member": "n = 2 (Zn46Cd2O48)", "r²SCAN+rVV10": 64.5, "r²SCAN": 58.9, "PBEsol": 56.7, "LDA": 64.3, "HSE06": 51.7}, {"member": "n = 4 (Zn44Cd4O48)", "r²SCAN+rVV10": 62.6, "r²SCAN": 57.2, "PBEsol": 55.2, "LDA": 62.7, "HSE06": 50.7}, {"member": "n = 8 (Zn40Cd8O48)", "r²SCAN+rVV10": 59.4, "r²SCAN": 54.9, "PBEsol": 53.0, "LDA": 59.7, "HSE06": 50.5}, {"member": "n = 12 (Zn36Cd12O48)", "r²SCAN+rVV10": 58.3, "r²SCAN": 53.8, "PBEsol": 51.8, "LDA": 58.6, "HSE06": 49.4}, {"member": "n = 16 (Zn32Cd16O48)", "r²SCAN+rVV10": 55.8, "r²SCAN": 52.1, "PBEsol": 50.5, "LDA": 56.6, "HSE06": 49.6}, {"member": "n = 20 (Zn28Cd20O48)", "r²SCAN+rVV10": 53.2, "r²SCAN": 49.6, "PBEsol": 47.7, "LDA": 53.5, "HSE06": 47.3}, {"member": "n = 24 (Zn24Cd24O48)", "r²SCAN+rVV10": 51.0, "r²SCAN": 47.7, "PBEsol": 46.1, "LDA": 51.8, "HSE06": 46.7}], "agreement": {"margin": 2.0, "all methods": {"on_each_member's_sign": {"agree": 8, "disagree": 0}, "on_each_pair's_order": {"agree": 19, "disagree": 0, "too_close_to_tell": 9}}, "r²SCAN against r²SCAN+rVV10": {"on_each_member's_sign": {"agree": 8, "disagree": 0}, "on_each_pair's_order": {"agree": 24, "disagree": 0, "too_close_to_tell": 4}, "mean_difference": -4.45, "mean_absolute_difference_as_percent_of_the_mean_size": 7.5, "mean_absolute_difference_in_changes_between_members_as_percent_of_their_mean_size": 15.3}, "PBEsol against r²SCAN+rVV10": {"on_each_member's_sign": {"agree": 8, "disagree": 0}, "on_each_pair's_order": {"agree": 24, "disagree": 0, "too_close_to_tell": 4}, "mean_difference": -6.36, "mean_absolute_difference_as_percent_of_the_mean_size": 10.8, "mean_absolute_difference_in_changes_between_members_as_percent_of_their_mean_size": 18.9}, "LDA against r²SCAN+rVV10": {"on_each_member's_sign": {"agree": 8, "disagree": 0}, "on_each_pair's_order": {"agree": 24, "disagree": 0, "too_close_to_tell": 4}, "mean_difference": 0.338, "mean_absolute_difference_as_percent_of_the_mean_size": 0.7, "mean_absolute_difference_in_changes_between_members_as_percent_of_their_mean_size": 5.5}, "HSE06 against r²SCAN+rVV10": {"on_each_member's_sign": {"agree": 8, "disagree": 0}, "on_each_pair's_order": {"agree": 19, "disagree": 0, "too_close_to_tell": 9}, "mean_difference": -8.76, "mean_absolute_difference_as_percent_of_the_mean_size": 14.9, "mean_absolute_difference_in_changes_between_members_as_percent_of_their_mean_size": 55.2}}}, {"quantity": "the polarisation that reverses by the layered hexagonal structure, in μC/cm²", "methods_and_checks": ["DFT, from structures that the learned potential PET-MAD proposed. Each semilocal functional has its own relaxations, and any other method is a single point on those of r²SCAN+rVV10. The nearest checks against measurements follow, for r²SCAN+rVV10. The polarisation, against the remanent one of AlScN, AlBN, AlYN, AlGdN, GaScN and ZnMgO films: 7% off on 15 values (mark 10%); the changes are 37% off; 6 of 6 go the right way. This met our marks."], "members": [{"member": "n = 0 (Zn48O48)", "r²SCAN+rVV10": 85.4, "r²SCAN": 84.9, "PBEsol": 85.6, "LDA": 88.3}, {"member": "n = 2 (Zn46Cd2O48)", "r²SCAN+rVV10": 84.5, "r²SCAN": 83.9, "PBEsol": 84.8, "LDA": 87.4}, {"member": "n = 4 (Zn44Cd4O48)", "r²SCAN+rVV10": 83.3, "r²SCAN": 82.7, "PBEsol": 83.6, "LDA": 86.2}, {"member": "n = 8 (Zn40Cd8O48)", "r²SCAN+rVV10": 81.3, "r²SCAN": 80.8, "PBEsol": 81.8, "LDA": 84.3}, {"member": "n = 12 (Zn36Cd12O48)", "r²SCAN+rVV10": 79.0, "r²SCAN": 78.6, "PBEsol": 79.7, "LDA": 82.1}, {"member": "n = 16 (Zn32Cd16O48)", "r²SCAN+rVV10": 77.5, "r²SCAN": 77.0, "PBEsol": 78.2, "LDA": 80.7}, {"member": "n = 20 (Zn28Cd20O48)", "r²SCAN+rVV10": 75.9, "r²SCAN": 75.6}, {"member": "n = 24 (Zn24Cd24O48)", "r²SCAN+rVV10": 72.5, "r²SCAN": 72.5}], "agreement": {"margin": 0.3, "all methods": {"on_each_member's_sign": {"agree": 8, "disagree": 0}, "on_each_pair's_order": {"agree": 28, "disagree": 0}}, "r²SCAN against r²SCAN+rVV10": {"on_each_member's_sign": {"agree": 8, "disagree": 0}, "on_each_pair's_order": {"agree": 28, "disagree": 0}, "mean_difference": -0.425, "mean_absolute_difference_as_percent_of_the_mean_size": 0.5, "mean_absolute_difference_in_changes_between_members_as_percent_of_their_mean_size": 3.9}, "PBEsol against r²SCAN+rVV10": {"on_each_member's_sign": {"agree": 6, "disagree": 0}, "on_each_pair's_order": {"agree": 15, "disagree": 0}, "mean_difference": 0.45, "mean_absolute_difference_as_percent_of_the_mean_size": 0.5, "mean_absolute_difference_in_changes_between_members_as_percent_of_their_mean_size": 6.7}, "LDA against r²SCAN+rVV10": {"on_each_member's_sign": {"agree": 6, "disagree": 0}, "on_each_pair's_order": {"agree": 15, "disagree": 0}, "mean_difference": 3.0, "mean_absolute_difference_as_percent_of_the_mean_size": 3.7, "mean_absolute_difference_in_changes_between_members_as_percent_of_their_mean_size": 3.8}}}]}